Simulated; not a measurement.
{"material": "amorphous SiO₂/largely crystalline HfO₂ with an oxide layer of 50% C and 50% Ta", "family": "dipole layers between amorphous silica and largely crystalline hafnia", "design": {"dopant": "Ta", "codopant": "C", "share": 50}, "added_cations_1e14_per_cm2": {"C": 3.63, "Ta": 3.63}, "method": "Learned potentials made this structure. NEP89 quenched the two films, and PET-MAD relaxed them, and then, with every mass set to 25 u, melted the middle of the stack at 5000 K, held it at 3200 K for 4.5 ps, cooled it to 1400 K in 9 ps and then to 100 K, and relaxed it. r²SCAN at 500 eV (PAW, Γ point, dipole correction) then relaxed it for up to 12 steps, towards 0.12 eV/Å. Atoms tagged 0 stayed where the potentials put them, and those tagged 2 moved as one body. The undoped stacks' and crystalline oxides' values were calculated beforehand in the DFT code, with the same PAW files. A threshold shift is the vacuum step of a blank, which is the same stack with a layer of HfO₂, less this stack's. In trials with C alone, no chain of bonds joined the silica to the hafnia in 12 of 16 cells. The shift of such a cell is that of two separate faces with the oxide between them, and not of a bonded gate stack. About half of the carbon was free CO₂.", "check_against_measurements": "This method missed its check: for six elements, differences between mean shifts were 0.32 V off, where 0.25 was allowed and predicting no change gives 0.44. That supports a large change's direction, and not its size. The other quantities are unchecked.", "limits": "There is no silicon channel, gate metal or fixed charge, and the layer was put at the interface by hand. The potentials have no explicit long-range electrostatics. PET-MAD's energies favour large dipoles more than r²SCAN's do, so it probably exaggerates differences between layers. The slab's free faces can set its gap. The melt's height is fixed by an assumed volume for each oxide, which the added thickness mostly repeats.", "note": "This is one small glass. Its step scatters from glass to glass by 0.6 to 1.2 V, depending on the layer, so only the mean of many is a prediction. A state's shares are as the DFT code divides it among the atoms, and another division would give other shares.", "zero_of_the_shifts": "The blank only adds HfO₂ to HfO₂, which should shift nothing, yet its vacuum step lies 0.26 ± 0.05 V from that of the stack with no layer, for an unknown cause. So the zero of these shifts is unsure by about that much, and those from the blank were mostly more negative than the measured ones.", "threshold_shift_of_all_cells_V": {"mean": -0.28, "standard_error": 0.088, "cells": 122, "mean_from_the_stack_with_no_layer": -0.017}, "r2SCAN": {"vacuum_step_hafnia_less_silica_eV": -1.174, "slab_gap_eV": 3.972, "highest_filled_state_shares": {"Si": 0.0, "O": 0.96, "Hf": 0.04, "Ta": 0.0, "C": 0.0}, "lowest_empty_state_shares": {"Si": 0.0, "O": 0.35, "Hf": 0.14, "Ta": 0.51, "C": 0.0}, "threshold_shift_V": -0.245, "largest_force_left_eV_per_angstrom": 1.511, "dopants": {"C": {"effective_coordination_number": 2.49, "oxygen_bond_angstrom": 1.224, "share_of_its_oxygens_on_Si": 0.1, "share_of_its_oxygens_on_Hf": 0.5}, "Ta": {"effective_coordination_number": 4.68, "oxygen_bond_angstrom": 1.928, "share_of_its_oxygens_on_Si": 0.14, "share_of_its_oxygens_on_Hf": 0.86}}, "Si_O_Si_bridges": 45, "oxygens_on_one_Si": 6, "O_O_bonds": 0}, "structure_from_the_learned_potentials": {"cell_angstrom": [10.5, 10.5, 30.0], "elements": "Si O O Si Si Si Si O O Si Si O Si O O O O O O Si O O Si O O O O Si O Si O Si O O O O O O Si O O O Si O Si O Si Si O Si O Si Si O O Si O O O O O O O Si O Si O O O O O O O O O Hf Hf Hf O O O Hf O Hf O Hf O Hf Hf Hf O O O Hf O O Hf Hf O O Hf Hf O O O Hf O O Hf O O Hf O O O O O Hf Hf O O Hf O O Hf O O Hf Hf O O O O O O O O O O O Hf O O O Ta C O Ta O O O O O O C C O O Ta O O Ta O O O C O O O O", "tags": "00011000001101010111011001100101111101110100111110001101111001001010101012121222221222212211211211212121112211121121212211221222211121121121112211111111111111111111111111", "positions_angstrom": [[0.76, 0.581, 5.902], [4.452, 4.374, 8.068], [8.65, 3.185, 6.791], [3.77, 3.624, 12.266], [9.98, 5.214, 10.29], [4.683, 7.5, 6.601], [5.706, 1.906, 5.994], [0.191, 9.733, 6.609], [2.17, 0.05, 5.249], [8.631, 1.666, 6.202], [6.147, 6.978, 10.569], [4.564, 7.024, 10.303], [9.533, 9.768, 7.751], [2.589, 4.544, 12.907], [4.379, 6.017, 5.989], [0.715, 4.487, 11.072], [1.183, 1.844, 6.827], [1.598, 0.578, 10.889], [8.833, 5.319, 11.414], [7.965, 1.454, 12.027], [5.341, 3.475, 5.73], [5.636, 10.048, 9.279], [7.526, 4.685, 12.102], [3.704, 10.429, 7.504], [3.813, 7.754, 7.957], [4.231, 10.171, 11.487], [10.397, 6.762, 9.972], [9.352, 4.511, 7.395], [2.787, 3.875, 6.091], [1.236, 5.21, 12.424], [4.206, 8.718, 5.611], [7.319, 1.238, 15.104], [10.216, 10.108, 9.192], [7.403, 5.035, 13.711], [7.922, 1.103, 13.594], [6.77, 0.592, 11.352], [7.197, 1.58, 5.452], [6.404, 8.456, 11.261], [3.258, 4.306, 9.201], [6.362, 5.632, 11.448], [8.646, 0.603, 7.444], [3.88, 4.017, 10.67], [1.56, 3.396, 7.038], [2.054, 3.38, 8.584], [3.281, 7.216, 9.367], [4.999, 3.874, 13.281], [0.853, 7.712, 10.907], [3.192, 0.893, 11.075], [2.157, 8.174, 10.035], [7.62, 7.162, 7.75], [9.89, 1.242, 5.209], [4.726, 0.668, 8.535], [5.758, 9.917, 10.906], [3.335, 2.048, 12.209], [8.622, 8.436, 7.747], [0.067, 10.492, 10.736], [7.094, 6.85, 9.254], [3.83, 1.419, 9.658], [0.234, 9.861, 19.115], [9.582, 4.357, 8.991], [0.354, 4.46, 6.76], [0.096, 9.026, 11.461], [4.675, 0.869, 5.275], [4.265, 4.461, 6.444], [9.415, 0.987, 11.372], [3.661, 10.243, 5.879], [2.57, 5.779, 9.22], [8.454, 5.859, 7.166], [1.33, 6.801, 12.174], [5.608, 1.663, 7.611], [7.625, 3.064, 11.832], [6.298, 7.531, 6.863], [2.251, 5.442, 20.641], [6.636, 1.504, 24.789], [8.008, 8.559, 14.233], [5.198, 1.503, 23.263], [4.775, 0.266, 16.992], [10.454, 4.998, 23.259], [6.31, 10.252, 22.976], [9.081, 4.997, 24.727], [3.784, 6.758, 22.784], [10.448, 1.502, 23.26], [0.937, 9.527, 16.734], [5.196, 8.504, 23.269], [3.782, 10.256, 22.781], [7.784, 10.251, 24.361], [9.043, 3.242, 22.776], [3.878, 6.656, 20.645], [7.786, 6.75, 24.361], [7.787, 3.247, 24.359], [0.642, 1.76, 17.502], [4.19, 8.931, 16.46], [3.825, 8.508, 24.741], [0.648, 6.763, 20.614], [5.777, 7.945, 14.11], [9.036, 6.752, 22.777], [3.959, 10.467, 20.531], [9.444, 10.213, 20.634], [1.384, 8.503, 24.788], [3.725, 3.224, 18.927], [2.534, 6.752, 24.366], [9.845, 3.3, 20.168], [6.319, 3.251, 22.968], [8.721, 0.999, 18.968], [6.078, 1.83, 17.864], [3.069, 3.473, 20.741], [1.07, 3.25, 22.968], [6.642, 4.998, 24.789], [0.403, 5.824, 17.172], [6.808, 7.902, 17.374], [1.267, 3.179, 19.601], [2.535, 3.25, 24.362], [5.51, 10.162, 18.882], [2.839, 1.458, 20.93], [1.063, 6.752, 22.975], [10.253, 8.456, 21.217], [1.061, 10.253, 22.975], [7.699, 5.025, 18.4], [2.531, 10.254, 24.365], [9.077, 8.502, 24.732], [4.634, 5.651, 15.483], [9.876, 0.282, 17.321], [3.826, 1.503, 24.737], [3.792, 3.249, 22.78], [4.213, 7.057, 16.838], [6.311, 6.753, 22.978], [1.39, 5.0, 24.788], [10.448, 8.503, 23.261], [5.202, 5.0, 23.264], [2.305, 7.999, 20.238], [7.659, 3.265, 19.645], [8.612, 1.081, 16.052], [9.033, 10.253, 22.774], [4.735, 4.911, 21.111], [5.525, 1.325, 20.896], [6.637, 8.502, 24.791], [3.004, 10.074, 18.729], [7.543, 9.749, 20.279], [1.384, 1.506, 24.79], [10.137, 1.53, 21.148], [6.418, 8.269, 19.476], [0.047, 4.877, 13.546], [3.83, 5.001, 24.733], [9.076, 1.497, 24.734], [2.225, 2.77, 17.782], [1.041, 1.467, 14.293], [6.566, 2.686, 15.16], [6.84, 1.395, 19.413], [7.394, 6.546, 19.62], [6.14, 0.216, 15.546], [3.366, 1.649, 16.739], [0.651, 6.347, 15.138], [10.209, 4.997, 21.119], [8.68, 6.711, 17.092], [6.892, 8.272, 14.165], [10.49, 5.307, 14.77], [9.83, 4.684, 15.638], [9.657, 4.59, 18.425], [1.65, 8.824, 18.273], [8.753, 8.933, 17.311], [1.812, 4.422, 17.059], [6.039, 4.456, 14.91], [6.738, 4.797, 16.713], [1.307, 2.533, 14.657], [5.017, 8.469, 21.038], [8.114, 7.86, 17.228], [0.285, 7.17, 18.727], [0.761, 0.4, 13.941], [2.274, 7.107, 17.31], [4.739, 7.016, 18.804]]}, "structure_after_r2SCAN": {"cell_angstrom": [10.5, 10.5, 30.0], "elements": "Si O O Si Si Si Si O O Si Si O Si O O O O O O Si O O Si O O O O Si O Si O Si O O O O O O Si O O O Si O Si O Si Si O Si O Si Si O O Si O O O O O O O Si O Si O O O O O O O O O Hf Hf Hf O O O Hf O Hf O Hf O Hf Hf Hf O O O Hf O O Hf Hf O O Hf Hf O O O Hf O O Hf O O Hf O O O O O Hf Hf O O Hf O O Hf O O Hf Hf O O O O O O O O O O O Hf O O O Ta C O Ta O O O O O O C C O O Ta O O Ta O O O C O O O O", "tags": "00011000001101010111011001100101111101110100111110001101111001001010101012121222221222212211211211212121112211121121212211221222211121121121112211111111111111111111111111", "positions_angstrom": [[0.76, 0.581, 5.902], [4.452, 4.374, 8.068], [8.65, 3.185, 6.791], [3.854, 3.522, 12.2], [10.063, 5.183, 10.272], [4.683, 7.5, 6.601], [5.706, 1.906, 5.994], [0.191, 9.733, 6.609], [2.17, 0.05, 5.249], [8.631, 1.666, 6.202], [6.192, 6.933, 10.571], [4.614, 6.94, 10.284], [9.533, 9.768, 7.751], [2.742, 4.521, 12.839], [4.379, 6.017, 5.989], [0.824, 4.432, 10.991], [1.183, 1.844, 6.827], [1.618, 0.5, 10.876], [8.947, 5.266, 11.425], [8.026, 1.385, 11.983], [5.341, 3.475, 5.73], [5.645, 10.042, 9.269], [7.627, 4.6, 12.046], [3.704, 10.429, 7.504], [3.813, 7.754, 7.957], [4.251, 10.118, 11.474], [10.463, 6.73, 9.955], [9.352, 4.511, 7.395], [2.787, 3.875, 6.091], [1.338, 5.102, 12.374], [4.206, 8.718, 5.611], [7.491, 1.013, 15.064], [10.24, 10.049, 9.18], [7.537, 4.853, 13.664], [8.053, 1.005, 13.54], [6.789, 0.551, 11.349], [7.197, 1.58, 5.452], [6.409, 8.416, 11.26], [3.27, 4.284, 9.194], [6.465, 5.587, 11.437], [8.646, 0.603, 7.444], [3.95, 3.939, 10.617], [1.56, 3.396, 7.038], [2.054, 3.38, 8.584], [3.32, 7.186, 9.373], [5.164, 3.63, 13.134], [0.902, 7.651, 10.931], [3.198, 0.823, 11.06], [2.223, 8.133, 10.097], [7.62, 7.162, 7.75], [9.89, 1.242, 5.209], [4.726, 0.668, 8.535], [5.778, 9.882, 10.892], [3.313, 1.984, 12.182], [8.622, 8.436, 7.747], [0.096, 10.413, 10.72], [7.128, 6.834, 9.253], [3.822, 1.389, 9.657], [0.464, 9.416, 18.891], [9.582, 4.357, 8.991], [0.354, 4.46, 6.76], [0.13, 8.962, 11.466], [4.675, 0.869, 5.275], [4.265, 4.461, 6.444], [9.456, 0.916, 11.321], [3.661, 10.243, 5.879], [2.591, 5.759, 9.232], [8.454, 5.859, 7.166], [1.329, 6.708, 12.194], [5.608, 1.663, 7.611], [7.722, 2.989, 11.745], [6.298, 7.531, 6.863], [2.636, 5.012, 20.514], [7.047, 1.08, 24.653], [8.359, 8.384, 13.782], [5.609, 1.079, 23.127], [5.035, -0.159, 16.932], [10.865, 4.574, 23.123], [6.721, 9.828, 22.84], [9.492, 4.573, 24.591], [4.196, 6.334, 22.648], [10.859, 1.078, 23.124], [1.458, 9.353, 16.611], [5.607, 8.08, 23.133], [4.194, 9.832, 22.644], [8.194, 9.827, 24.225], [9.454, 2.819, 22.64], [4.261, 6.222, 20.506], [8.197, 6.326, 24.225], [8.198, 2.824, 24.223], [0.801, 1.453, 17.48], [4.632, 8.443, 16.441], [4.236, 8.084, 24.605], [1.054, 6.358, 20.481], [6.27, 7.47, 14.224], [9.447, 6.329, 22.64], [4.373, 10.018, 20.425], [9.751, 9.711, 20.507], [1.795, 8.079, 24.652], [4.04, 2.839, 18.793], [2.944, 6.329, 24.229], [10.206, 2.939, 20.063], [6.73, 2.827, 22.832], [8.75, 0.213, 18.775], [6.206, 1.533, 17.71], [3.453, 3.059, 20.637], [1.481, 2.826, 22.832], [7.053, 4.575, 24.653], [0.726, 5.42, 17.089], [7.569, 7.895, 17.426], [1.633, 2.745, 19.548], [2.946, 2.826, 24.226], [5.966, 9.758, 18.794], [3.259, 1.02, 20.797], [1.474, 6.328, 22.839], [10.77, 8.083, 21.098], [1.472, 9.83, 22.838], [8.026, 4.628, 18.141], [2.942, 9.83, 24.229], [9.488, 8.079, 24.595], [4.632, 5.245, 15.252], [10.171, -0.103, 17.125], [4.237, 1.079, 24.601], [4.203, 2.825, 22.644], [4.458, 6.561, 16.727], [6.722, 6.33, 22.841], [1.801, 4.576, 24.652], [10.858, 8.079, 23.125], [5.614, 4.576, 23.128], [2.696, 7.564, 20.058], [8.061, 2.823, 19.401], [8.784, 0.779, 16.007], [9.444, 9.829, 22.638], [5.117, 4.471, 20.972], [5.94, 0.913, 20.764], [7.048, 8.078, 24.655], [3.396, 9.664, 18.633], [8.056, 8.749, 20.423], [1.795, 1.082, 24.654], [10.377, 1.103, 20.938], [6.813, 7.793, 19.354], [0.189, 4.553, 13.455], [4.241, 4.578, 24.597], [9.488, 1.073, 24.598], [2.5, 2.364, 17.718], [1.372, 1.403, 14.363], [6.734, 2.47, 15.191], [7.093, 1.124, 19.191], [7.645, 5.962, 19.425], [6.329, -0.059, 15.424], [3.564, 1.178, 16.673], [0.846, 5.959, 15.058], [10.615, 4.596, 21.008], [9.036, 6.234, 17.012], [7.312, 7.94, 14.002], [10.684, 4.916, 14.701], [10.086, 4.239, 15.572], [10.021, 4.187, 18.325], [1.982, 8.47, 18.123], [9.578, 8.331, 16.506], [2.155, 4.031, 16.994], [6.153, 4.197, 14.786], [6.792, 4.764, 16.576], [1.835, 2.424, 14.666], [5.349, 8.043, 20.908], [8.733, 7.503, 16.983], [0.608, 6.786, 18.619], [0.901, 0.382, 14.07], [2.532, 6.759, 17.152], [5.08, 6.532, 18.644]]}, "run_times": ["melt and quench of 2 cells with the learned potential PET-MAD, 64 runs (170 atoms): 2,721 to 7,234 s each on 4 vCPUs (AMD EPYC, Intel Xeon).", "r²SCAN relaxation, 125 runs (170 atoms): 143 to 1,451 s each on 16 vCPUs (AMD EPYC, Intel Xeon).", "HSE06 single point, 4 runs (170 atoms): 526 to 774 s each on 16 vCPUs (AMD EPYC, Intel Xeon)."]}